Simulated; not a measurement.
{"formula": "Co2GeAs", "space_group": "P2_1/c", "property": "Bader charges", "method": {"name": "r²SCAN, with Bader's analysis of the density", "program": "our DFT code", "known_error": "In our tests on over 100 crystals, our DFT code's and VASP's mean charges of an element differed by 0.01 e in the median, and by about 0.3 e at most, in perchlorates, where our DFT code's match a calculation with all the electrons."}, "notes": ["Sites are numbered by element in the order of the structure's list, and are given only where an element's atoms differ by 0.05 e or more.", "A Bader charge is not an oxidation state: in a salt it's usually smaller, and in an alloy it also counts how the atoms share the space.", "Our own script averages the atoms' charges, and gives any maximum of the density on a bond between two like atoms of a non-metal or metalloid to those atoms.", "Electrons between the atoms, as in an electride, count as an atom's unless the density has a maximum there."], "values": {"mean_charges_e": {"Co": 0.01, "Ge": 0.16, "As": -0.19}, "charges_of_unlike_sites_e": {"Co1": 0.07, "Co2": -0.05}, "mean_basin_volumes_Å3": {"Co": 11.1, "Ge": 14.3, "As": 15.3}}, "structure": {"cell": {"a": 6.818, "b": 5.854, "c": 5.187, "beta": 90}, "sites": [["Co", "4e", 0.1169, 0.2035, 0.4973], ["Co", "4e", 0.3666, 0.7006, -0.0002], ["Ge", "4e", 0.3795, 0.0886, 0.197], ["As", "4e", 0.1296, 0.5773, 0.3044]], "relaxed_in": "r²SCAN", "starting_structure": "a calculated one from the Alexandria database"}, "ground_state": {"method": "r²SCAN", "program": "our DFT code", "energy_above_hull_meV_per_atom": 0, "magnetic_order": "none"}, "run_times": {"this_property": ["Our DFT code, r²SCAN single point with Bader charges (16 atoms, 420 k-points): 52 s on 16 vCPUs (Intel Xeon)."]}}